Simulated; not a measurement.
{"formula": "Rh14IrCu", "space_group": "Amm2", "property": "plasma frequency and Fermi velocity", "method": {"name": "r²SCAN", "program": "The DFT code and BoltzTraP2 26.3.1", "known_error": "In our tests on 28 metals, its plasma frequencies missed the measured ones by 13% in the median and were mostly too high, most of all in the magnets Fe and FeSn, at 1.7 and 2.6 times the measured."}, "notes": ["BoltzTraP2 interpolated the bands from 2925 irreducible k-points. The sums over the Fermi surface are at 300 K, without spin–orbit coupling. The plasma frequency is Drude's, unscreened. All electrons are taken to have one mean free path λ, which isn't calculated. Correlations that make electrons heavier are left out."], "structure": {"cell": {"a": 8.749, "b": 5.367, "c": 9.312}, "sites": [["Rh", "2a", 0, 0, 0.0005], ["Rh", "2a", 0, 0, 0.5], ["Rh", "4c", 0.2501, 0, 0.1664], ["Rh", "4c", 0.2524, 0, 0.6672], ["Rh", "4d", 0, 0.2499, 0.2501], ["Rh", "4e", 0.5, 0.2482, 0.5842], ["Rh", "8f", 0.2521, 0.2496, 0.9162], ["Ir", "2b", 0.5, 0, 0.8319], ["Cu", "2b", 0.5, 0, 0.333]], "relaxed_in": "r²SCAN", "starting_structure": "a calculated one from the Alexandria database"}, "values": {"plasma_frequency_eV": 4.94, "rms_fermi_velocity_1e5_m_per_s": 3.01, "resistivity_times_mean_free_path_1e-16_ohm_m2": 6.82, "lowest_plasma_frequency_eV": 4.1, "highest_plasma_frequency_eV": 5.33, "resistivity_times_mean_free_path_along_best_axis_1e-16_ohm_m2": 6.0, "resistivity_times_mean_free_path_along_worst_axis_1e-16_ohm_m2": 8.97}, "ground_state": {"method": "r²SCAN", "program": "dft", "energy_above_hull_meV_per_atom": 42, "magnetic_order": "none"}, "notes_on_the_results": {"notes": ["The plasma frequency is 5.33 eV along b, 5.29 along c and 4.10 along a, with a root mean square of 4.94. On their own k-mesh, these sums have 1.41 states per eV and atom at the Fermi level.", "The resistivity times λ is 6.00 × 10⁻¹⁶ Ω m² along b, 6.19 along c and 8.97 along a, with a harmonic mean of 6.82."]}, "run_times": {"this_property": ["r²SCAN single point with band energies, 15 runs (16 atoms, 240 k-points): from 28 s (bands at 172 k-points) to 3.1 min (bands at 320 k-points) on 16 vCPUs, summing to 22 min.", "BoltzTraP2, band interpolation and Boltzmann transport, 5 runs (16 atoms): from 5 s (23 bands, 75 irreducible k-points) to 56 s (24 bands, 2,925 irreducible k-points) on 4 vCPUs (Intel Xeon), summing to 83 s.", "Together these used 5.9 vCPU-hours."]}}